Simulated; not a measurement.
{"subject": "Diffusion of one Re adatom on Ir(100)", "series": ["Adatoms on Ir(100), in which the adatom changes", "Re adatoms on metals' fcc (100) faces, in which the substrate's metal changes"], "substrate": "The cell has Ir₈₀ and one adatom, in 10.84 × 10.84 Å at 90°, and is 23.2 Å high. It was cut from the fcc crystal (a = 3.834 Å in r²SCAN+rVV10), with close-packed rows along x, and its lowest 32 atoms are held. The clean slab was relaxed in each semilocal method, also from one random shake, which found nothing lower by over 0.02 eV. No other reconstruction was tried, whatever the real face does.", "method": {"r²SCAN+rVV10": "Plane-wave PAW in the DFT code, with a cutoff of 570 eV (the middle of a smooth one), 3 × 3 k-points centred on Γ, Gaussian smearing of 0.15 eV extrapolated to zero, and a dipole correction. Spin is collinear, with a free moment. Each site and saddle is converged to 0.03 eV/Å on DFT's own forces, and each saddle's DFT curvature along its path is negative or nearly zero, unless a doubt says otherwise. Forces had an SCF tolerance of 1e-6 eV an atom, which is looser than the default. Each energy had the default, and the program's search for lower electronic states.", "PBEsol": "Converged in the same way at its own lattice constant (-0.1%), with a cutoff of 420 eV. Its points began at r²SCAN+rVV10's, and it had no search of its own for other sites or paths.", "RPBE": "Converged in the same way at its own lattice constant (+1.4%), with a cutoff of 420 eV. Its points began at r²SCAN+rVV10's, and it had no search of its own for other sites or paths.", "search": "The learned potential PET-MAD-S v1.6.0 and then PET-OMAD-S v1.0.0, corrected to this case's 23 r²SCAN+rVV10 points, proposed the structures. From 5 unlike places it found 1 site and traced 1 path between sites, and 2 exchanges with one surface atom, of which DFT followed the lowest if it came within about 0.6 eV of the hops. Every energy here is DFT's, but which sites a saddle joins, and the stability of each point in other directions, rest on that corrected potential.", "left_out": "The energies have no zero-point or thermal part, and no spin–orbit coupling. The cell is neutral, and the surface has no defects but those named."}, "known_errors": ["Against 87 measured barriers on flat faces, mostly of metals, r²SCAN+rVV10's median error is 26% (0.08 eV), more often too high than too low, which misses our mark of 20%. Between cases that share an adatom or a substrate and differ by over 0.1 eV, it has the right order in 169 of 186 pairs, with a mean error of 47% of the mean difference. The measurements have errors too, and those of different laboratories sometimes differ severalfold. On the 67 that all three have, the median errors are 25% in r²SCAN+rVV10, 26% in PBEsol and 19% in RPBE.", "Against 26 measured adsorption energies of metal atoms, nearly all on metals, r²SCAN+rVV10's median error is 26% (0.53 eV; always guessing the measured median gives 15%), and it binds too strongly in 21. That misses our mark of 10%.", "A harder search from other starts, begun on another potential, was made for 24 random cases of this sort. It changed none of 31 barriers by over 0.03 eV, and 2 more had a value in only one of the searches. Rearranged structures are only met by chance, and it met one over 0.1 eV below the usual search's lowest in 1 of those cases. In one its lowest site was 1.6 eV (20%) higher.", "In 15 random cases on flat metals, two more layers with a finer k-mesh and more vacuum changed barriers by a mean of 0.01 eV (2% of their mean size) and at most 0.03 eV, and adsorption energies by a mean of 0.04 eV (1% or less of their mean size) and at most 0.14 eV. In 1 case the larger cell gave no barrier. In one more the two cells' lowest sites were unlike structures, 2.8 eV apart.", "In 11 random cases on flat metals, a wider cell changed barriers by a mean of 0.01 eV (3% of their mean size) and at most 0.07 eV, and adsorption energies by a mean of 0.04 eV (1% of their mean size) and at most 0.11 eV. In one more the two cells' lowest sites were unlike structures, 1.1 eV apart."], "meanings": "An adsorption energy is from the clean slab and the free atom, and is negative where the atom binds. A barrier for hopping is the highest saddle on the lowest route that was found from the adatom's lowest site to a copy of it, less that site's energy. A structure counts as rearranged, and not as a site, if an atom of the slab has left its place, or if the adatom lies over 2 Å below where it would touch the slab from above (by covalent radii). In an exchange the adatom takes a surface atom's place, and that atom becomes the adatom. Its barrier also counts from the lowest site.", "energies_eV": {"barrier for hopping, in the easiest direction": {"r²SCAN+rVV10": 1.619, "PBEsol": 1.635, "RPBE": 1.491}, "barrier for exchange with a surface atom": {"r²SCAN+rVV10": 0.784, "PBEsol": 0.856, "RPBE": 0.656}, "adsorption energy": {"r²SCAN+rVV10": -7.064, "PBEsol": -7.644, "RPBE": -6.1}}, "agreement_between_methods": ["The barrier for hopping spans 0.144 eV among these 3 methods, or 9% of their mean size.", "The adsorption energy spans 1.544 eV among these 3 methods, or 22% of their mean size.", "Of the easiest hop and exchange, exchange is lower in r²SCAN+rVV10, PBEsol and RPBE.", "They agree on the sign of each energy that more than one of them gives."], "rates_per_second": {"about": "At 25, 100, 250 and 400 °C, for crossing one copy of that saddle from the site that its barrier counts from, by transition-state theory with no tunnelling or recrossing. Every method takes r²SCAN+rVV10's prefactors, which treat the adatom alone, on a held slab, as a quantum harmonic oscillator. The prefactors haven't been checked against measurements, and an error of 0.1 eV in a barrier changes a rate 49-fold at 25 °C and 5.6-fold at 400 °C.", "hopping, in the easiest direction": {"prefactor": "2.8e12, 2.8e12, 2.8e12, 2.8e12 (from vibrations of 3.5, 3.5 and 5.2 THz at the site, and 4.3 and 5.3 THz across the saddle)", "r²SCAN+rVV10": "1.2e-15, 3.8e-10, 7.1e-4, 2.1e0", "PBEsol": "6.4e-16, 2.3e-10, 4.9e-4, 1.6e0", "RPBE": "1.8e-13, 2.0e-8, 1.2e-2, 1.9e1", "fastest_over_slowest": "2.7e2, 88, 24, 12"}, "exchange with a surface atom": {"prefactor": "2.8e12, 2.8e12, 2.8e12, 2.8e12 (assumed to be that for hopping in the easiest direction, so these rates may be tenfold off or more)", "r²SCAN+rVV10": "1.6e-1, 7.2e1, 7.8e4, 3.8e6", "PBEsol": "9.5e-3, 7.7e0, 1.6e4, 1.1e6", "RPBE": "2.3e1, 3.9e3, 1.3e6, 3.4e7", "fastest_over_slowest": "2.4e3, 5.0e2, 84, 31"}}, "routes_in_r²SCAN+rVV10": {"barrier for hopping, in the easiest direction": "Routes of this height span the whole plane. On the corrected potential one of them has 1 move, of 2.7 Å, and advances by (0.0, -2.7) Å.", "barrier for exchange with a surface atom": "On the corrected potential the Ir atom that is pushed out ends 3.6 Å from where the adatom was."}, "sites_and_saddles_in_r²SCAN+rVV10": {"lowest site": {"place": "a fourfold hollow", "nearest_neighbours_A": "4 Ir at 2.44", "height_over_the_clean_slab's_outermost_atom_A": 1.54, "most_displaced_atom_of_the_slab": "Ir, by 0.14 Å", "adatom's_Bader_charge_e": 0.51, "adatom's_Hirshfeld_moment_muB": 0.92, "cell's_moment_muB": 0.89, "change_in_the_work_function_eV": -0.4, "atoms_around_the_adatom_A": "Re 0.00 0.00 0.00; Ir 1.40 1.40 -1.42; Ir -1.40 1.40 -1.42; Ir 1.40 -1.40 -1.42; Ir -1.40 -1.40 -1.42; Ir 0.00 0.00 -3.34"}, "saddle of the hop": {"energy_over_the_lowest_site_eV": 1.619, "place": "a bridge", "nearest_neighbours_A": "2 Ir at 2.29", "height_over_the_clean_slab's_outermost_atom_A": 1.79, "most_displaced_atom_of_the_slab": "Ir, by 0.18 Å", "adatom's_Bader_charge_e": 0.45, "adatom's_Hirshfeld_moment_muB": 1.74, "cell's_moment_muB": 1.69, "change_in_the_work_function_eV": -0.61, "adatom's_rough_share_of_the_motion_along_the_path": 0.96, "atoms_around_the_adatom_A": "Re 0.00 0.00 0.00; Ir 1.52 0.00 -1.71; Ir -1.52 0.00 -1.71; Ir 1.37 -2.72 -1.77; Ir -1.37 -2.72 -1.77; Ir 1.37 2.72 -1.77; Ir -1.37 2.72 -1.77; Ir 0.00 -1.35 -3.57; Ir 0.00 1.35 -3.57"}, "saddle of the exchange": {"energy_over_the_lowest_site_eV": 0.784, "nearest_neighbours_A": "1 Ir at 2.34, 2 Ir at 2.38, 1 Ir at 2.79", "height_over_the_clean_slab's_outermost_atom_A": 1.42, "most_displaced_atom_of_the_slab": "Ir, by 1.30 Å, with its neighbours 1 Re at 2.34, 2 Ir at 2.44 Å", "adatom's_Bader_charge_e": 0.57, "adatom's_Hirshfeld_moment_muB": 0.86, "cell's_moment_muB": 0.95, "change_in_the_work_function_eV": -0.19, "adatom's_rough_share_of_the_motion_along_the_path": 0.12, "atoms_around_the_adatom_A": "Re 0.00 0.00 0.00; Ir -1.62 -1.62 -0.46; Ir -1.02 1.67 -1.37; Ir 1.67 -1.02 -1.37; Ir 1.71 1.71 -1.39; Ir 0.35 0.35 -3.24; Ir 0.35 -2.36 -3.22; Ir -2.36 0.35 -3.22; Ir -0.98 -3.78 -1.39; Ir -3.78 -0.98 -1.39"}, "end of the exchange": {"nearest_neighbours_A": "1 Ir at 2.39, 3 Ir at 2.65, 2 Ir at 2.66, 1 Ir at 2.68, 2 Ir at 2.78", "height_over_the_clean_slab's_outermost_atom_A": 0.06, "most_displaced_atom_of_the_slab": "Ir, by 2.42 Å, with its neighbours 1 Re at 2.39, 2 Ir at 2.56, 1 Ir at 2.66 Å", "place": "in the place of the atom that it pushed out", "adatom's_Bader_charge_e": 0.8, "adatom's_Hirshfeld_moment_muB": 0.0, "change_in_the_work_function_eV": -0.38, "atoms_around_the_adatom_A": "Re 0.00 0.00 0.00; Ir -1.24 -1.24 1.62; Ir -1.34 -1.34 -1.84; Ir -1.36 1.33 -1.85; Ir 1.33 -1.36 -1.85; Ir 0.00 2.66 -0.06; Ir 2.66 0.00 -0.06; Ir 1.34 1.34 -1.89; Ir -2.78 0.00 -0.01; Ir 0.00 -2.78 -0.01; Ir 2.70 2.70 -0.07; Ir -0.02 -0.02 -3.82; Ir -2.74 2.69 -0.06; Ir 2.69 -2.74 -0.06; Ir -2.72 -2.72 -0.02"}}, "clean_surface": {"work_function_eV": {"r²SCAN+rVV10": 5.73, "PBEsol": 5.68, "RPBE": 5.4}, "top_layer's_d_band_centre_from_the_Fermi_level_eV": {"r²SCAN+rVV10": {"Ir": -2.19}}}, "free_atom": {"moment_muB": {"r²SCAN+rVV10": 5.0, "PBEsol": 5.0, "RPBE": 5.0}}, "run_times": ["r²SCAN+rVV10 relaxation of a bulk metal in the DFT code (1 atoms): 12 s on 8 vCPUs (AMD EPYC).", "r²SCAN+rVV10 relaxation of a clean slab (80 atoms): 676 s on 16 vCPUs (AMD EPYC).", "search for sites and paths on the learned potential PET-MAD-S v1.6.0 (81 atoms): 114 s on 8 vCPUs (Intel Xeon).", "r²SCAN+rVV10 single points that steer the search in the DFT code, 3 runs (81 atoms): 18 to 30 s each on one H100.", "search for sites and paths on the learned potential PET-OMAD-S v1.0.0, corrected to the DFT points so far, 2 runs (81 atoms): 157 to 322 s each on 8 vCPUs (AMD EPYC, Intel Xeon).", "r²SCAN+rVV10 points that settle a minimum, and its search for lower states, in the DFT code, 2 runs (81 atoms): 80 to 110 s each on one H100.", "r²SCAN+rVV10 points that settle a saddle, and its search for lower states, in the DFT code, 2 runs (81 atoms): 56 to 78 s each on one H100.", "r²SCAN+rVV10 single point of a clean slab, with the search for lower states, in the DFT code (80 atoms): 773 s on 16 vCPUs (AMD EPYC).", "r²SCAN+rVV10 states of a free atom in the DFT code (1 atoms): 43 s on 8 vCPUs (AMD EPYC).", "r²SCAN+rVV10 single points for the adatom's vibrations in the DFT code, 2 runs (81 atoms): 53 to 54 s each on one H100.", "PBEsol relaxation of a bulk metal in the DFT code (1 atoms): 8 s on 8 vCPUs (AMD EPYC).", "PBEsol relaxation of a clean slab, 2 runs (80 atoms): 42 to 250 s each on 16 vCPUs (AMD EPYC).", "PBEsol single point of a clean slab, with the search for lower states, in the DFT code (80 atoms): 277 s on 16 vCPUs (AMD EPYC).", "PBEsol states of a free atom in the DFT code (1 atoms): 11 s on 8 vCPUs (AMD EPYC).", "PBEsol points that settle a minimum, and its search for lower states, in the DFT code (81 atoms): 36 s on one H100.", "PBEsol points that settle a saddle, and its search for lower states, in the DFT code, 2 runs (81 atoms): 45 to 49 s each on one H100.", "RPBE relaxation of a bulk metal in the DFT code (1 atoms): 9 s on 8 vCPUs (AMD EPYC).", "RPBE relaxation of a clean slab, 2 runs (80 atoms): 30 to 284 s each on 16 vCPUs (AMD EPYC).", "RPBE single point of a clean slab, with the search for lower states, in the DFT code (80 atoms): 300 s on 16 vCPUs (AMD EPYC).", "RPBE states of a free atom in the DFT code (1 atoms): 10 s on 8 vCPUs (AMD EPYC).", "RPBE points that settle a minimum, and its search for lower states, in the DFT code (81 atoms): 28 s on one H100.", "RPBE points that settle a saddle, and its search for lower states, in the DFT code, 2 runs (81 atoms): 40 to 64 s each on one H100."]}